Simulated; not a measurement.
{"formula": "NiTa2F12", "space_group": "P-1", "property": "magnetic ground state among collinear orders", "method": {"name": "r²SCAN+U+rVV10 (U = 2.4 eV on Ni)", "program": "dft", "known_error": "On oxides and halides with a U in our tests, it told rightly whether a magnet has a net moment or is an antiferromagnet in 158 of 184, missed measured ordered moments by 0.3 μB on average, and gave an order to 10 of 11 that really have none. Its competing phases and elements may have used any of our builds. Put on one zero, their energies agreed within 0.13 meV per atom in nine of ten, but about one magnetic run in fifty ended in another state."}, "notes": ["The moments are spins alone, and a site's is that within a sphere whose radius is about 0.4 of its atom's shortest bond.", "The values with spin–orbit coupling rest on a further run, with no atom moved and the spins started along c. All the others leave it out.", "In our tests on five chlorides and bromides, the gap in r²SCAN with a U was up to 1.5 eV too narrow. We have tested no fluoride, whose gap may be several eV too narrow."], "caution": "Some of these results are doubtful; see the notes after them.", "structure": {"cell": {"a": 4.934, "b": 5.343, "c": 8.642, "alpha": 74.51, "beta": 89.92, "gamma": 63.15}, "sites": [["Ni", "1a", 0, 0, 0], ["Ta", "2i", 0.2627, 0.5138, 0.7317], ["F", "2i", 0.0315, 0.2635, 0.4484], ["F", "2i", 0.0046, 0.7393, 0.8709], ["F", "2i", 0.0675, 0.2614, 0.8069], ["F", "2i", 0.4501, 0.7471, 0.0643], ["F", "2i", 0.4514, 0.7494, 0.7107], ["F", "2i", 0.4609, 0.7393, 0.3701]], "relaxed_in": "r²SCAN+U+rVV10 (U = 2.4 eV on Ni)", "starting_structure": "a guess, made by putting other elements into another crystal's structure, and relaxing or resizing it with learned potentials"}, "values": {"magnetic_order": "ferromagnetic", "kind_of_order_is_decided_in_this_method": false, "net_moment_μB_per_formula_unit": 2.0, "magnetisation_T": 0.12, "site_moments_μB": {"Ni": 1.77}, "with_spin_orbit": {"sizes_of_spin_moments_μB": {"Ni": 1.76}, "net_spin_moment_μB_per_formula_unit": 2.0}, "without_it_on_the_same_k_points": {"sizes_of_spin_moments_μB": {"Ni": 1.77}, "net_spin_moment_μB_per_formula_unit": 2.0}}, "ground_state": {"method": "r²SCAN+U+rVV10", "program": "dft", "energy_above_hull_meV_per_atom": 0}, "notes_on_the_results": {"notes": ["The lowest orders that were compared lie within 1 meV per magnetic atom of each other, so in this method the crystal would order only below about 10 K, if at all, unless other pairs of spins couple more strongly.", "The magnetic order is undecided, since the lowest states are too close to rank with confidence. One of them has opposed spins and no net moment, and the values are for another.", "This is the lowest state found from nine collinear starts. With the full k-points, and relaxed only where that promised a gain, the best other state, in which the share of Ni–Ni pairs that are opposed is none at 4.93 Å, none at 5.34 Å and all at 8.64 Å, lies within 0.1 meV per Ni of it."]}}